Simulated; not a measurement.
{"formula": "CaNiBN", "space_group": "P4/nmm", "property": "plasma frequency and Fermi velocity", "method": {"name": "r²SCAN", "program": "The DFT code and BoltzTraP2 26.3.1", "known_error": "In our tests on 28 metals, its plasma frequencies missed the measured ones by 13% in the median and were mostly too high, most of all in the magnets Fe and FeSn, at 1.7 and 2.6 times the measured."}, "notes": ["BoltzTraP2 interpolated the bands from 3402 irreducible k-points. The sums over the Fermi surface are at 300 K, without spin–orbit coupling. The plasma frequency is Drude's, unscreened. All electrons are taken to have one mean free path λ, which isn't calculated. Correlations that make electrons heavier are left out."], "caution": "The crystal's structure or ground state is in some doubt; see the notes after the results.", "structure": {"origin_choice": 2, "cell": {"a": 3.505, "c": 7.589}, "sites": [["Ca", "2c", 0.25, 0.25, 0.3416], ["Ni", "2a", 0.75, 0.25, 0], ["B", "2c", 0.25, 0.25, 0.8473], ["N", "2c", 0.25, 0.25, 0.6644]], "relaxed_in": "r²SCAN", "starting_structure": "a calculated one from the Materials Project"}, "values": {"plasma_frequency_eV": 2.4, "rms_fermi_velocity_1e5_m_per_s": 4.71, "resistivity_times_mean_free_path_1e-16_ohm_m2": 44.7, "lowest_plasma_frequency_eV": 0.84, "highest_plasma_frequency_eV": 2.88, "resistivity_times_mean_free_path_along_best_axis_1e-16_ohm_m2": 31.8, "resistivity_times_mean_free_path_along_worst_axis_1e-16_ohm_m2": 242}, "ground_state": {"method": "r²SCAN", "program": "dft", "energy_above_hull_meV_per_atom": 0, "magnetic_order": "none"}, "notes_on_the_results": {"notes": ["The plasma frequency is 2.88 eV in the ab plane and 0.84 along c, with a root mean square of 2.40. On their own k-mesh, these sums have 0.12 states per eV and atom at the Fermi level.", "The resistivity times λ is 31.8 × 10⁻¹⁶ Ω m² in the ab plane and 242 along c, with a harmonic mean of 44.7.", "The remaining notes are on the crystal's structure and ground state.", "The ground state's bands, in r²SCAN, touch or overlap only slightly, and that functional can close a real gap."]}, "run_times": {"this_property": ["r²SCAN single point with band energies, 2 runs (8 atoms, 486 k-points): 11 s (bands at 90 k-points) and 19 s (bands at 196 k-points) on 4 vCPUs (AMD EPYC).", "r²SCAN single point with band energies, 8 runs (8 atoms, 486 k-points): from 10 s (bands at 320 k-points) to 21 s (bands at 1,281 k-points) on 16 vCPUs (AMD EPYC), summing to 1.9 min.", "BoltzTraP2, band interpolation and Boltzmann transport, 4 runs (8 atoms, 3 bands): from 4 s (90 irreducible k-points) to 16 s (1,281 irreducible k-points) on 4 vCPUs (AMD EPYC), summing to 32 s.", "BoltzTraP2, band interpolation and Boltzmann transport (8 atoms, 3 bands, 3,402 irreducible k-points): 57 s on 32 vCPUs (Intel Xeon).", "Together these used 65 vCPU-minutes."]}}